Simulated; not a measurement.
{"formula": "ScTi5Ga6", "space_group": "C2/m", "property": "Bader charges", "method": {"name": "r²SCAN, with Bader's analysis of the density", "program": "our DFT code", "known_error": "In our tests on over 100 crystals, our DFT code's and VASP's mean charges of an element differed by 0.01 e in the median, and by about 0.3 e at most, in perchlorates, where our DFT code's match a calculation with all the electrons."}, "notes": ["Sites are numbered by element in the order of the structure's list, and are given only where an element's atoms differ by 0.05 e or more.", "A Bader charge is not an oxidation state: in a salt it's usually smaller, and in an alloy it also counts how the atoms share the space.", "Our own script averages the atoms' charges, and gives any maximum of the density on a bond between two like atoms of a non-metal or metalloid to those atoms.", "Electrons between the atoms, as in an electride, count as an atom's unless the density has a maximum there.", "The remaining notes are on the crystal's structure and ground state.", "r²SCAN can give a metal moments that are too large, or that the real one lacks, and can choose the wrong order."], "caution": "The crystal's structure or ground state is in some doubt; see the notes after the results.", "structure": {"cell": {"a": 13.853, "b": 5.666, "c": 4.885, "beta": 90.41}, "sites": [["Sc", "2a", 0, 0, 0], ["Ti", "2b", 0, 0.5, 0], ["Ti", "4i", 0.1676, 0, 0.6597], ["Ti", "4i", 0.3336, 0, 0.3336], ["Ga", "4h", 0, 0.2578, 0.5], ["Ga", "8j", 0.1694, 0.2539, 0.1651]], "relaxed_in": "r²SCAN", "starting_structure": "a calculated one from the Alexandria database"}, "values": {"mean_charges_e": {"Sc": 1.3, "Ti": 0.96, "Ga": -1.02}, "charges_of_unlike_sites_e": {"Ga1": -1.06, "Ga2": -0.99}, "mean_basin_volumes_Å3": {"Sc": 11.2, "Ti": 12.2, "Ga": 19.9}}, "ground_state": {"method": "r²SCAN", "program": "our DFT code", "energy_above_hull_meV_per_atom": 29, "magnetic_order": "ferromagnetic", "kind_of_order_is_decided_in_this_method": false}, "notes_on_the_results": {"notes": ["The remaining notes are on the crystal's structure and ground state.", "The magnetic order is undecided, since the lowest states are too close to rank with confidence."]}, "run_times": {"this_property": ["Our DFT code, r²SCAN single point with Bader charges (12 atoms, 480 k-points, spin-polarised): 78 s on 16 vCPUs (AMD EPYC)."]}}